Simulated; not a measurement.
{"formula": "RbKCo2Cl8", "space_group": "P-1", "property": "band gap", "method": {"name": "HSE06, without phonons or spin–orbit coupling", "program": "dft", "known_error": "In our tests on 44 magnetic insulators of 3d metals, HSE06 missed the measured gap, mostly an edge of absorption, by 0.7 eV on average, and was usually too wide."}, "notes": ["Whether the gap is direct is judged in the zone of the magnetic cell, which is twice as large as the crystal's primitive cell and folds its bands.", "Excitations within a partly filled d shell can absorb light far below this gap.", "The remaining notes are on the crystal's structure and ground state.", "r²SCAN+U+rVV10 can choose the wrong magnetic order, or give one to a crystal that really has none.", "With a U, an order of the d orbitals can distort a crystal far more than it really does."], "structure": {"cell": {"a": 6.529, "b": 6.611, "c": 9.754, "alpha": 90.22, "beta": 109.54, "gamma": 118.44}, "sites": [["Rb", "1a", 0, 0, 0], ["K", "1g", 0, 0.5, 0.5], ["Co", "2i", 0.491, 0.7468, 0.2265], ["Cl", "2i", 0.1151, 0.1603, 0.6923], ["Cl", "2i", 0.2699, 0.4375, 0.3037], ["Cl", "2i", 0.3185, 0.6613, 0.986], ["Cl", "2i", 0.4906, 0.052, 0.3104]], "relaxed_in": "r²SCAN+U+rVV10 (U = 2.3 eV on Co)", "starting_structure": "a calculated one from the Alexandria database"}, "values": {"band_gap_eV": 2.52, "gap_type": "indirect, but nearly direct", "least_direct_gap_eV": 2.53, "sizes_of_the_largest_moments_within_atomic_spheres_μB": {"Co": 2.93, "Cl": 0.17}}, "ground_state": {"method": "r²SCAN+U+rVV10", "program": "dft", "energy_above_hull_meV_per_atom": 84, "band_gap_eV": 1.47, "magnetic_order": "antiferromagnetic"}, "notes_on_the_results": {"notes": ["The remaining notes are on the crystal's structure and ground state.", "The crystal's relaxation began in space group R-3 with 12 atoms in the primitive cell, and didn't keep that symmetry."]}, "run_times": {"this_property": ["HSE06 single point with band energies (24 atoms, 18 k-points, bands at 8 k-points, spin-polarised): 1.8 min on 32 vCPUs (Intel Xeon)."]}}